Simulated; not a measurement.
{"formula": "C10H12CoNO7P", "space_group": "P-1", "property": "band gap", "method": {"name": "HSE06, without phonons or spin–orbit coupling", "program": "dft", "known_error": "In our tests on 44 magnetic insulators of 3d metals, HSE06 missed the measured gap, mostly an edge of absorption, by 0.7 eV on average, and was usually too wide."}, "notes": ["Whether the gap is direct is judged in the zone of the magnetic cell, which is twice as large as the crystal's primitive cell and folds its bands.", "Excitations within a partly filled d shell can absorb light far below this gap.", "The remaining notes are on the crystal's structure and ground state.", "r²SCAN+rVV10 can choose the wrong magnetic order, or give one to a crystal that really has none."], "structure": {"cell": {"a": 5.292, "b": 5.584, "c": 20.341, "alpha": 95.33, "beta": 94.11, "gamma": 108.05}, "sites": [["N", "2i", 0.1992, 0.1366, 0.2996], ["H", "2i", 0.0687, 0.8631, 0.8106], ["H", "2i", 0.0881, 0.4604, 0.3142], ["H", "2i", 0.1282, 0.8105, 0.6578], ["H", "2i", 0.2177, 0.7855, 0.269], ["H", "2i", 0.1999, 0.6357, 0.9002], ["H", "2i", 0.2239, 0.098, 0.0162], ["H", "2i", 0.2789, 0.3334, 0.7869], ["H", "2i", 0.3796, 0.8374, 0.5676], ["H", "2i", 0.4255, 0.8849, 0.4319], ["H", "2i", 0.5027, 0.1141, 0.2433], ["H", "2i", 0.4081, 0.1085, 0.877], ["H", "2i", 0.4251, 0.6012, 0.7026], ["Co", "2i", 0.1308, 0.2007, 0.5633], ["C", "2i", -0.0017, 0.5711, 0.8752], ["C", "2i", 0.0761, 0.3021, 0.1745], ["C", "2i", 0.1137, 0.8874, 0.3004], ["C", "2i", 0.0809, 0.2953, 0.339], ["C", "2i", 0.1043, 0.7937, 0.0582], ["C", "2i", 0.1872, 0.646, 0.1073], ["C", "2i", 0.3347, 0.3877, 0.2071], ["C", "2i", 0.419, 0.2592, 0.2629], ["C", "2i", 0.4484, 0.7273, 0.1382], ["C", "2i", 0.5205, 0.6, 0.1878], ["P", "2i", 0.2481, 0.4025, 0.4236], ["O", "2i", 0.0702, 0.2261, 0.6681], ["O", "2i", 0.1266, 0.2691, 0.9689], ["O", "2i", 0.1476, 0.1701, 0.4615], ["O", "2i", 0.165, 0.6306, 0.4478], ["O", "2i", 0.2946, 0.9981, 0.0478], ["O", "2i", 0.4069, 1.0147, 0.584], ["O", "2i", 0.4519, 0.5305, 0.5808]], "relaxed_in": "r²SCAN+rVV10", "starting_structure": "a measured one from the Crystallography Open Database"}, "values": {"band_gap_eV": 2.82, "gap_type": "indirect, but nearly direct", "least_direct_gap_eV": 2.83}, "ground_state": {"method": "r²SCAN+rVV10", "program": "dft", "energy_above_hull_meV_per_atom": 170, "band_gap_eV": 1.03, "magnetic_order": "antiferromagnetic"}, "run_times": {"this_property": ["HSE06 single point with band energies (128 atoms, 6 k-points, bands at 1 k-point, spin-polarised): 1.9 min on 32 vCPUs (AMD EPYC)."]}}